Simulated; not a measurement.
{"film": "amorphous Ga–Zn oxide (Ga:Zn = 1:2)", "defect": "one added H", "series": "Added H atoms in amorphous Ga–Zn oxide (Ga:Zn = 1:2), from site to site", "method": "Plane-wave PAW DFT in our DFT code, at the one k-point (¼, ¼, ¼) and at the film's own fixed lattice. r²SCAN found the structures, with the middle of a smooth cutoff at 330 eV in the searches and then at 540 eV. HSE06, DD-PBE0 and HISS are single points at those structures, at 510 eV. DD-PBE0 has 1/ε∞ = 0.302 of exact exchange, by the film's calculated ε∞, and HISS is a double range-separated hybrid. An even number of electrons was relaxed without spin, and then tested for a lower magnetic state in r²SCAN, but in the hybrids only at saddles with a narrow gap. \"HSE06, relaxed\" is no single point, but has each structure converged again in HSE06. At each charge DFT relaxed starting structures about the site, and for a full shell that stayed there a learned potential proposed more. The lowest form at the site was taken, which needn't be the lowest in the cell. Where hops were searched, it then settled, step by step, into any lower minimum that it reaches with its electrons kept, either over less than 0.2 eV or, if that minimum is no hop away, by a way no higher than its lowest hop. Values are for the settled form unless they say otherwise. H was searched throughout one sphere, of radius 3.5 Å about an O, so its forms lie at different places. At +1 it's a hydroxyl. At −1 it was searched as H⁻ on metal, and separately as a hydroxyl beside two electrons that metals trap within 4.2 Å of the H, and a level takes the lower of those in each method unless it says otherwise. That second search mostly began by drawing two metals together as the O between them made way. It had no learned potential, hops or settling, so how fast its form arises is unknown, and charge 0 wasn't started from it. A formation energy has the Fermi level at the conduction edge, counts O from ½O₂ and H from ½H₂ at rest, and has Kumagai and Oba's correction for a charge's images. A level (q/q′) is the Fermi level at which those charges tie. Levels are counted from the same method's conduction edge in the perfect cell, with its atoms at rest, so a negative one is in the gap and a positive one in the band. That edge is at Γ, from a 2×2×2 mesh. Electrons that spread over more than a quarter of the atoms are the band's, and give no value. Atoms' shares and charges, lengths and harmonic wavenumbers are r²SCAN's. A free energy adds the ideal gas and three modes for each atom that comes or goes, and no other change in the film's vibrations or edges. To see whether the glass itself had relaxed, each full shell's form was undone, with any missing O put back in the best of up to 25 holes. A form one hop away wasn't, and may include such a gain. It's the end of one of the lowest few hops, and others may end lower. In, Ga and Zn count as bonded to O within 2.65, 2.35 and 2.5 Å, and to H within 2.45, 2.2 and 2.25. A bond to O is broken or made if it passes that by 0.15 Å on both sides. Coordinates are in Å from the O, the vacant site, the H or the middle of two H.", "film's_making": "The film is modelled by 7 cubic, periodic and stoichiometric cells of 156 atoms, with no surface and no hydrogen of their own. A learned potential cooled each from a melt, at 30 K/ps from 1,900 to 700 K, at no pressure. Most compositions were cooled more slowly, but those like this one then tend to crystallise. 1 more of this film's cells was dropped for beginning to crystallise. r²SCAN relaxed the cells to zero pressure, though a cube keeps a shear stress of about 1 GPa, and aged them: it put a vacancy (neutral, and +2) or a proton at each O, or a hydride beside each metal atom, relaxed, undid that and relaxed again, and kept any form that was over 0.04 eV lower with no O–O or metal–metal bond. A wider search can still find lower ones. A sputtered or ALD film isn't made so, and its structure may differ.", "known_errors": "At 34 sites r²SCAN's search was repeated with twice the effort and another seed. Of their 60 forms, 49 kept their energy within 0.05 eV. Seven came out lower, by up to 0.4 eV (about 30% of r²SCAN's gap), and four higher, by up to 0.75. Forms in five compositions were relaxed again in cells eight times as large, in r²SCAN at the lower cutoff and with no new search. Some bare vacancies then gave their electrons to the band, and fell by 0.4 to 1.5 eV (30% of r²SCAN's gap or more), so the small cell can hold forms that a film wouldn't. They were all three neutral ones whose filled level lay within 0.3 eV of the conduction edge, three of 13 from there to 0.7, and seven of nine at +1 within 0.6, but none of 13 deeper forms. With electrons kept at the defect, 39 levels moved by 0.05 eV (root mean square; 4% of that gap), and 81 formation energies by 0.06, but 20 others, in which more than five atoms move over 0.5 Å, by 0.18 (15%). At the same structures, 16 r²SCAN levels differed in VASP by 0.04 eV, and 40 formation energies by 0.07 (root mean squares; 3 and 5% of the gap). From each method's conduction edge, 29 levels lay on average 0.57 eV higher in r²SCAN than in the RPA with G₀W₀'s edge, and 0.40 higher in HSE06 (19 and 14% of G₀W₀'s gap). DD-PBE0's and HISS's differed from the RPA's by 2 and 5% of it (root mean squares), though their gaps are 17% wider. Those tests were made before the hydroxyl was searched at −1. With about twice the starts its energy stayed within 0.05 eV at 17 of 24 sites, fell at six, by up to 0.3 eV (about 25% of r²SCAN's gap), and rose at one, by 0.4. A site then also starts from the whole cell's other minima, which lowered about one in eight, by a median of 0.3 eV and up to 1.2. Others may be missed by as much. In cells eight times as large, 20 forms with two electrons trapped beside one H were relaxed again too. Five of the nine whose filled level lay over r²SCAN's conduction edge or within 0.3 eV of it gave them to the band, but none of 11 deeper ones. With their electrons kept, their levels moved by 0.05 eV (root mean square; 3% of r²SCAN's gap). With the hydroxyl, 13 r²SCAN levels differed in VASP by 0.02 eV (2% of the gap), and 11 lay on average 0.57 eV over the RPA's, HSE06's 0.36 over, DD-PBE0's 0.04 under and HISS's 0.06 over (19, 12, 1 and 2% of G₀W₀'s gap). The correction for images puts its whole charge at the H, which by a model of two point charges lowers its level by about 0.02 eV.", "lab_check": "We found no measured thermodynamic level or formation energy of this defect in an amorphous film, so those and their trends with composition are unchecked. r²SCAN and HSE06 make H a shallow donor in crystalline ZnO, In₂O₃ and β-Ga₂O₃, as H or muonium is observed to be, while DD-PBE0 and HISS put its (+1/−1) level 0.3 eV under β-Ga₂O₃'s conduction edge. In dense amorphous InGaZnO₄ each method makes the lowest H⁺ stabler than the lowest H⁻ up to the conduction edge, in all eight cells, and in HSE06 no neutral atom was stable at any of 58 sites, as measured carriers and muons imply. A hydroxyl beside two trapped electrons, which was searched after that check, is stabler than the cell's lowest H⁺ at the edge in one of them in DD-PBE0 and HISS, and in none in r²SCAN or HSE06. With no bar set, H⁻'s filled level there (at the 50 or so sites where it stood out from the valence band) was on average 27% shallower in HSE06 than a measured state that grows with H but may be OH's, and 3 to 6% deeper in HISS and DD-PBE0. Five of hydrogen's harmonic wavenumbers in crystalline ZnO and In₂O₃ were 5.3% from measured ones in r²SCAN (root mean square, with the stretches' anharmonicity taken out), which just misses our bar of 5%. HSE06's gap of amorphous InGaZnO₄ is 21% under measured ones, and DD-PBE0's and HISS's are 8 to 9% over.", "cell": {"atoms": "Ga24 Zn48 O84", "side_Å": 12.67, "film's_density_g/cm³": 5.14}, "site": "cell 5, site 126, an O that was chosen at random, apart from its cell's others", "cell's_gap_eV": {"r²SCAN": 1.56, "HSE06": 2.77, "DD-PBE0": 3.98, "HISS": 3.66, "HSE06, relaxed": 2.79}, "calculated_static_permittivity_in_the_correction": 10.6, "charges": [{"charge": "+1", "starting_structures": "57, of which 10 went to another place or bonding", "hydrogen_is": "a hydroxyl", "hydrogen": [{"nearest_O_Å": 0.99, "next_O_Å": 1.73, "between_those_O_Å": 2.68, "nearest_O's_metals": "Zn at 1.96 Å (4 O), Zn at 2.02 Å (4 O), Zn at 2.27 Å (4 O)", "Bader_charge_e": 0.62}], "from_the_chosen_site_Å": 3.3, "film's_change": {"furthest_move": "O by 2.08 Å", "move_over_0.5_Å": "2 O", "bonds_broken": "2 Ga–O and 1 Zn–O", "bonds_made": "1 Ga–O and 2 Zn–O"}, "atoms_within_3.5_Å_xyz": "H 0.00 0.00 0.00; O -0.31 -0.92 -0.17; O 1.06 1.34 0.27; Zn 1.29 -1.56 -1.11; Zn -2.11 -0.86 -1.08; Ga 0.81 1.33 2.10; Zn 0.15 -2.30 1.57; O -0.58 0.27 2.84; Ga 0.91 2.55 -1.13; O 0.58 1.49 -2.59; O 1.84 -0.34 2.47; O -2.18 0.77 -2.08; Zn -2.22 -0.46 2.14; Zn 2.99 1.02 -0.39; O 2.75 -0.46 -1.66; O 1.46 -2.94 0.32; O -3.23 -0.74 0.51", "H's_wavenumbers_cm⁻¹": [3245, 1026, 996], "formation_energy_eV": {"r²SCAN": -0.58, "HSE06": -0.34, "DD-PBE0": 0.15, "HISS": -0.03, "HSE06, relaxed": -0.33}, "of_which_the_images'_correction_in_r²SCAN_eV": 0.1}, {"charge": "0", "searched_without": "any start from the hydroxyl beside trapped electrons, which with one electron may be a form too, and the lowest", "starting_structures": "2, of which 2 gave electrons to the conduction band", "no_form": "r²SCAN found none here, and the hybrids weren't tried."}, {"charge": "−1", "searched_as": "H⁻ on metal", "starting_structures": "45, of which 15 went to another place or bonding and 1 gave electrons to the conduction band", "hydrogen_is": "H on metal", "hydrogen": [{"nearest_O_Å": 2.533, "its_metals": "Zn at 1.66 Å (3 O), Ga at 1.72 Å (5 O)", "Bader_charge_e": -0.47}], "from_the_chosen_site_Å": 1.35, "film's_change": {"furthest_move": "O by 1.42 Å", "move_over_0.5_Å": "1 O and 4 Zn", "bonds_broken": "4 Zn–O", "bonds_made": "1 Ga–O and 3 Zn–O"}, "atoms_within_3.5_Å_xyz": "H 0.00 0.00 0.00; Zn -0.77 -0.98 -1.10; Ga 1.53 0.79 0.04; O 2.03 -0.84 1.26; O 1.07 1.63 1.73; O 0.78 2.18 -1.21; Zn 0.81 -0.09 2.54; O -2.26 -1.64 -0.03; O 0.75 -2.34 -1.35; O 2.27 0.07 -1.68; Zn 1.43 -2.54 0.50; O -2.19 1.31 1.63; O -1.13 -0.23 -2.81; Zn -0.63 2.58 1.65; Ga -0.99 2.74 -1.41; O -2.55 1.77 -1.27; Zn -3.18 -0.35 1.11", "H's_wavenumbers_cm⁻¹": [1699, 939, 721], "highest_filled_Kohn–Sham_level_with_over_8%_on_H,_where_near_or_over_the_valence_edge_eV": {"HSE06": -2.62, "DD-PBE0": -3.82, "HISS": -3.47, "HSE06, relaxed": -2.63}, "formation_energy_eV": {"r²SCAN": 0.74, "HSE06": 0.62, "DD-PBE0": 0.19, "HISS": 0.51, "HSE06, relaxed": 0.61}, "of_which_the_images'_correction_in_r²SCAN_eV": 0.08, "to_add_for_a_free_energy_eV": {"for its H, against 0.05 bar of H₂": {"100 °C": 0.32}}}, {"charge": "−1", "searched_as": "a hydroxyl beside two trapped electrons", "starting_structures": "86, of which 30 went to another place or bonding, 10 gave electrons to the conduction band and 9 trapped their charge elsewhere in the film, but the structure given came from the searches for H⁻ and its hops", "hydrogen_is": "a hydroxyl", "hydrogen": [{"nearest_O_Å": 0.998, "next_O_Å": 1.71, "between_those_O_Å": 2.69, "nearest_O's_metals": "Zn at 2.00 Å (4 O), Zn at 2.03 Å (3 O), Zn at 2.05 Å (4 O)", "Bader_charge_e": 0.62}], "trapped_electrons": {"of_the_highest_filled_level": "Zn with 3 O has 24% (and gains 0.54 e), Zn with 3 O has 21% (and gains 0.47 e)", "closest_of_those_metals": "Zn–Zn at 2.34 Å, against 2.91 in the perfect film"}, "from_the_chosen_site_Å": 1.77, "film's_change": {"furthest_move": "O by 0.90 Å", "move_over_0.5_Å": "3 O and 5 Zn", "bonds_broken": "3 Zn–O", "bonds_made": "4 Zn–O"}, "atoms_within_3.5_Å_xyz": "H 0.00 0.00 0.00; O -0.68 -0.70 -0.23; O 1.20 1.01 0.68; Zn -2.26 0.16 0.75; Zn 1.56 -0.69 1.67; Zn -0.14 -1.33 -2.05; Zn -0.54 -2.61 0.44; O -1.48 1.80 1.44; Ga 2.73 1.02 -0.33; Zn 0.31 2.63 1.30; O -1.46 2.11 -1.63; O 1.39 -2.63 1.04; O 1.76 -1.95 -1.89; O 0.44 -0.61 3.25; O 3.23 -0.65 0.60; O -0.16 -0.01 -3.35; Zn -1.09 0.70 3.14; O 1.88 2.48 -1.56", "H's_wavenumbers_cm⁻¹": [3049, 1110, 1006], "trapped_electrons'_Kohn–Sham_level_eV": {"r²SCAN": -0.23, "HSE06": -0.8, "DD-PBE0": -1.81, "HISS": -1.21, "HSE06, relaxed": -1.07}, "formation_energy_eV": {"r²SCAN": 0.18, "HSE06": 0.03, "DD-PBE0": -0.4, "HISS": -0.09, "HSE06, relaxed": -0.02}, "of_which_the_images'_correction_in_r²SCAN_eV": 0.1, "relaxed_at_+1,_in_r²SCAN_at_the_lower_cutoff": {"over_the_form_given_at_+1_eV": 0.81, "film's_furthest_atom_from_its_first_place_Å": 0.88}}], "level_(+1/−1)_from_the_conduction_edge_eV": {"r²SCAN": 0.38, "HSE06": 0.19, "DD-PBE0": -0.28, "HISS": -0.03, "HSE06, relaxed": 0.15}, "that_level_with_each_form_at_−1_eV": {"searched as H⁻ on metal": {"r²SCAN": 0.66, "HSE06": 0.48, "DD-PBE0": 0.02, "HISS": 0.27, "HSE06, relaxed": 0.47}, "searched as a hydroxyl beside two trapped electrons": {"r²SCAN": 0.38, "HSE06": 0.19, "DD-PBE0": -0.28, "HISS": -0.03, "HSE06, relaxed": 0.15}}, "stable_charge_at_the_conduction_edge,_before_any_hop": {"r²SCAN": "+1", "HSE06": "+1", "DD-PBE0": "−1", "HISS": "−1", "HSE06, relaxed": "+1"}, "those_methods_agree_on_it": false, "notes": ["At charge +1, the film doesn't go back once the defect is undone, but in r²SCAN stays 0.63 eV over where it began.", "In the second form at −1, in r²SCAN, the highest filled level lies over the conduction edge or within 0.3 eV of it, so in a larger cell the band may take its electrons.", "In the second form at −1, the film doesn't go back once the defect is undone, but in r²SCAN stays 0.26 eV over where it began."], "note_on_the_runs": "A run of rough relaxations has up to four, with the time of all and the steps of the longest.", "run_times": ["rough r²SCAN relaxations of a search, in our DFT code, 57 runs (156 to 157 atoms): 55 to 3,003 s each on 4 vCPUs (AMD EPYC, Intel Xeon).", "relaxations with a learned potential, and not DFT, 2 runs (157 atoms): 4 to 5 s each on one shared H100.", "r²SCAN relaxation and single point, in our DFT code, 6 runs (156 to 157 atoms): 117 to 213 s each on 8 vCPUs (AMD EPYC, Intel Xeon).", "single points in HSE06, DD-PBE0, HISS, with the search for lower states, in our DFT code, 3 runs (156 to 157 atoms): 40 to 44 s each on one H100.", "HSE06 relaxation and single point, in our DFT code, 3 runs (156 to 157 atoms): 22 to 29 s each on one H100.", "r²SCAN force constants by finite differences, in our DFT code, 3 runs (157 atoms): 200 to 631 s each on 8 vCPUs (AMD EPYC, Intel Xeon).", "the molecule H₂ in each method, in our DFT code (2 atoms): 42 s on one H200.", "single points in HSE06, DD-PBE0, HISS, with the search for lower states, in our DFT code (157 atoms): 1,523 s on 16 vCPUs (AMD EPYC 9755).", "HSE06 relaxation and single point, in our DFT code (157 atoms): 822 s on 16 vCPUs (Intel Xeon 6975P-C).", "single points in r²SCAN, HSE06, DD-PBE0, HISS, with the search for lower states, in our DFT code (156 atoms): 116 s on one H100.", "single points in HSE06, with the search for lower states, in our DFT code (156 atoms): 42 s on one H100."]}